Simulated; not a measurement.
{"formula": "LiYPaS4", "space_group": "Imma", "property": "effective masses", "method": {"name": "r²SCAN+rVV10 without spin–orbit coupling or phonons, as the bare bands' conductivity masses, averaged over each edge's carriers at 300 K", "program": "The DFT code and BoltzTraP2 26.3.1", "known_error": "We have no test on magnets or on bands as narrow as its holes', whose masses depend strongly on the functional, and whose real carriers often hop as small polarons."}, "notes": ["A carrier's mass is the harmonic mean over directions.", "The distance to the next band is the least at one k-point, among the states within 0.1 eV of the edge.", "A density-of-states mass is that of one band with both spins which would hold as many carriers.", "The moments are held in their order, which a real crystal may have lost at 300 K. Another order, even of nearly the same energy, can halve or double a heavy mass.", "Values are capped at 50 mₑ. A heavier mass is only rough, and the interpolation's noise can make it far too light.", "In reality an actinide's 5f bands are much changed by spin–orbit coupling and by correlation, which are left out, so the figures for any edge that is made of them are only a rough guide.", "The remaining notes are on the crystal's structure and ground state.", "Few compounds of Pa have been made, so a missing competing phase is likelier than usual.", "A partly filled 5f shell has several states in r²SCAN, and a calculation can end in one that is up to 0.1 eV per atom above the lowest, with another gap and another ranking of the magnetic orders.", "r²SCAN puts the filled 5f levels of protactinium too high and the empty ones too low, so the real gap may be much wider than r²SCAN's.", "The ground state's two gaps alone don't show whether spin–orbit coupling has inverted the bands.", "With spin–orbit coupling a gap in r²SCAN+rVV10 is usually too narrow, unless the bands are inverted, so it needn't be nearer the real one than the gap without.", "r²SCAN+rVV10 can choose the wrong magnetic order, or give one to a crystal that really has none."], "caution": "Some of these results are doubtful; see the notes after them.", "structure": {"cell": {"a": 7.841, "b": 8.104, "c": 11.187}, "sites": [["Li", "4e", 0, 0.25, 0.6348], ["Y", "4c", 0.25, 0.25, 0.25], ["Pa", "4a", 0, 0, 0], ["S", "8h", 0, 0.0151, 0.2427], ["S", "8i", 0.2376, 0.25, 0.0043]], "relaxed_in": "r²SCAN+rVV10", "starting_structure": "a calculated one from the Alexandria database"}, "values": {"electron_mass_mₑ": 1.0, "electron_masses_by_direction_mₑ": {"along a": 0.7, "along c": 1.3, "along b": 1.4}, "electron_density_of_states_mass_mₑ": 0.92, "effective_density_of_conduction_states_at_300_K_per_cm3": 2.2e+19, "conduction_bottom_at": "Γ", "distance_to_the_next_conduction_band_of_its_spin_eV": 0.0, "distance_to_the_conduction_bottom_of_the_other_spin_eV": 0.18, "hole_mass_mₑ": 12, "hole_masses_by_direction_mₑ": {"along b": 4.5, "along a": "over 50", "along c": "over 50"}, "hole_density_of_states_mass_mₑ": 7.2, "effective_density_of_valence_states_at_300_K_per_cm3": 4.9e+20, "valence_top_at": "Γ", "distance_to_the_next_valence_band_of_its_spin_eV": 0.05, "distance_to_the_valence_top_of_the_other_spin_eV": 2.31}, "ground_state": {"method": "r²SCAN+rVV10", "program": "dft", "energy_above_hull_meV_per_atom": 68, "magnetic_order": "ferromagnetic", "kind_of_order_is_decided_in_this_method": false}, "notes_on_the_results": {"notes": ["Spin–orbit coupling, which is left out, takes much of r²SCAN+rVV10's gap, so the real masses may be far from these, and even several times lighter.", "Two bands of one spin meet at the conduction bottom, to within 5 meV.", "Holes, whose edge lies at Γ: 4.55 mₑ along b, 52 along a and 180 along c, with a harmonic mean of 12.3. Their density-of-states mass, that of one band with both spins which would hold as many carriers as all their valleys do, is 7.23 mₑ. At the edge's own wavevector, the next band of its spin lies 0.21 eV lower. Among the states within 0.1 eV of the edge, that vertical distance falls to about 0.05 eV. The other spin's edge lies about 2.31 eV lower.", "The gap of these bands, 0.32 eV, is well under HSE06's, 1.59, so their edges may be other states than the real ones, or have other shapes.", "The remaining notes are on the crystal's structure and ground state.", "The ground state's moments on protactinium are the spins alone, without the orbital moments that spin–orbit coupling brings. The real moments on protactinium, and their order, may be quite different, or they may vanish.", "The magnetic order is undecided, since the lowest states are too close to rank with confidence.", "The gap depends on the order: in r²SCAN+rVV10 and on the same k-points, another state, with opposed spins and no net moment, has a gap that is 0.19 eV wider."]}, "run_times": {"this_property": ["r²SCAN+rVV10 single point with band energies, 5 runs (14 atoms, 128 k-points, spin-polarised): from 17 s (bands at 183 k-points) to 63 s (bands at 320 k-points) on 16 vCPUs, summing to 3.2 min.", "BoltzTraP2, band interpolation and Boltzmann transport (14 atoms, 8 bands, 404 irreducible k-points): 4 s on 4 vCPUs (AMD EPYC).", "Together these used 52 vCPU-minutes."]}}